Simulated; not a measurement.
{"formula": "HfTiRu", "space_group": "Imma", "property": "orbital make-up of the electronic states", "method": {"name": "r²SCAN, with Löwdin's projections of the states", "program": "our DFT code", "known_error": "In our tests on 61 crystals, our DFT code and VASP agreed within 0.05 eV on a centre and 1 point on a share nine times in ten, but another choice of orbitals often changes a share by 10 to 60% of itself, and typically moves a centre by 0.1 eV, or by 0.3 for an early metal's d and 0.7 for a metal's p."}, "notes": ["Our DFT code projects the states on free atoms' orbitals, made orthogonal by Löwdin's method, and our own script averages over energy, so counts and shares are approximate.", "A shell's centre is the mean energy of the middle 80% of its filled states, over all its element's atoms, and its marks are the means around their 10% and 90% points. Its count includes its share of the bonds, so a formally empty shell has one too.", "Energies are from the Fermi level, and states are counted down to −12 eV, or −17 for Hf 5d and Ti 3d. A shell may have gaps between its marks, so its centre is a mean and needn't be a level. Weight in a distant band can pull a mark far out, and the centre too.", "Densities of states are of both spins, and are converged to about 5%, except beside narrow peaks and in dips. Those at the Fermi level are averaged over about 0.1 eV, so beside a steep edge they take in its tail.", "The rest of the states lies in shells that aren't named, such as most elements' outer s, or in no orbital, as between the atoms. Most metals' empty p shells aren't projected on, so their neighbours' counts and shares take in part of that weight.", "These states are calculated without spin–orbit coupling, which would split Hf 5d."], "values": {"filled_shells": {"Hf 5d": {"electrons_per_atom": 3.0, "centre_eV": -1.79, "lower_mark_eV": -3.9, "upper_mark_eV": -0.4}, "Ti 3d": {"electrons_per_atom": 2.9, "centre_eV": -1.71, "lower_mark_eV": -3.8, "upper_mark_eV": -0.3}, "Ru 4d": {"electrons_per_atom": 7.3, "centre_eV": -2.64, "lower_mark_eV": -4.1, "upper_mark_eV": -1.1}}, "states_at_the_fermi_level_per_eV_per_atom": 0.86, "mean_states_per_eV_per_atom_in_ranges_from_the_fermi_level": {"−1.5 to 0 eV": 1.07, "−0.3 to 0 eV": 0.81, "0 to 0.3 eV": 0.86, "0 to 1.5 eV": 0.89}, "shares_at_the_fermi_level_percent": {"Ti 3d": 32, "Ru 4d": 31, "Hf 5d": 27, "the rest": 10}, "states_at_the_fermi_level_per_eV_per_atom_of_its_element": {"Hf 5d": 0.7, "Ti 3d": 0.82, "Ru 4d": 0.8}}, "structure": {"cell": {"a": 5.421, "b": 5.427, "c": 6.972}, "sites": [["Hf", "4e", 0, 0.25, 0.6344], ["Ti", "4c", 0.25, 0.25, 0.25], ["Ru", "4a", 0, 0, 0]], "relaxed_in": "r²SCAN", "starting_structure": "a calculated one from the Alexandria database"}, "ground_state": {"method": "r²SCAN", "program": "our DFT code", "energy_above_hull_meV_per_atom": 69, "magnetic_order": "none"}, "notes_on_the_results": {"notes": ["Within 1.5 eV of the Fermi level the density of states, per eV and atom and averaged over about 0.1 eV, is highest (1.61) at +1.30 eV. Within 1.5 eV of the Fermi level it is lowest (0.57) at +0.75 eV."]}, "run_times": {"this_property": ["Our DFT code, r²SCAN single point with density of states (6 atoms, 9×9×9 k-mesh, 17×17×17 k-mesh for the density of states): 36 s on 16 vCPUs (Intel Xeon)."]}}